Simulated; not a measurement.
{"formula": "Ti3Pd2Al3", "space_group": "Immm", "property": "electric field gradients and quadrupole couplings", "method": {"name": "r²SCAN", "program": "our DFT code", "known_error": "In our tests on 74 crystals, none a known magnet or with a U, 83 quadrupole couplings lay typically 10% from the measured ones, but small ones can be far off, and in four salts with nearly degenerate d orbitals Fe's Mössbauer splittings were mostly 1.6 to 3 times too large."}, "notes": ["The gradients are for atoms at rest. Vzz is the tensor's principal value of largest size. A coupling is the size of eQVzz/h, for the isotope's tabulated quadrupole moment Q (Stone, IAEA, INDC(NDS)-0833, 2021). A site's number counts its element's sites in the structure's order.", "The gradient at Pd is what is left of large parts that cancel. In our repeats of gradients over 0.3 × 10²¹ V/m² that passed our other checks, our DFT code's and VASP's sizes differed by over a quarter at 3 of 36 sites of Pd and 12 of 55 of Pt.", "The gradients are those of the magnetic state, whose order, uneven filling of the orbitals or slight distortion can give a site a gradient or an asymmetry that the structure's symmetry forbids. Where it makes a site's atoms differ, the largest is given. An NQR line leaves out the hyperfine field of that order, which would split it.", "The remaining notes are on the crystal's structure and ground state.", "r²SCAN can give a metal moments that are too large, or that the real one lacks, and can choose the wrong order."], "caution": "Some of these results are doubtful; see the notes after them.", "structure": {"cell": {"a": 4.045, "b": 4.084, "c": 15.073}, "sites": [["Ti", "2a", 0, 0, 0], ["Ti", "4j", 0.5, 0, 0.1275], ["Pd", "4i", 0, 0, 0.247], ["Al", "2c", 0.5, 0.5, 0], ["Al", "4j", 0.5, 0, 0.3655]], "relaxed_in": "r²SCAN", "starting_structure": "a calculated one from the Alexandria database"}, "values": {"sites": {"Ti1": {"Vzz_1e21_V_per_m2": 1.87, "asymmetry": 0.61, "isotope": "49Ti", "quadrupole_coupling_size_MHz": 11.2, "highest_NQR_line_MHz": 2.3}, "Ti2": {"Vzz_1e21_V_per_m2": -1.79, "asymmetry": 0.13, "isotope": "49Ti", "quadrupole_coupling_size_MHz": 10.7, "highest_NQR_line_MHz": 2.28}, "Pd": {"Vzz_1e21_V_per_m2": -1.73, "asymmetry": 0.44, "isotope": "105Pd", "quadrupole_coupling_size_MHz": 27.7, "highest_NQR_line_MHz": 8.02}, "Al1": {"Vzz_1e21_V_per_m2": -2.69, "asymmetry": 0.05, "Vzz_axis": "along b", "isotope": "27Al", "quadrupole_coupling_size_MHz": 9.54, "highest_NQR_line_MHz": 2.86}, "Al2": {"Vzz_1e21_V_per_m2": -1.78, "asymmetry": 0.33, "Vzz_axis": "along b", "isotope": "27Al", "quadrupole_coupling_size_MHz": 6.3, "highest_NQR_line_MHz": 1.85}}}, "ground_state": {"method": "r²SCAN", "program": "our DFT code", "energy_above_hull_meV_per_atom": 36, "magnetic_order": "ferromagnetic", "kind_of_order_is_decided_in_this_method": false}, "notes_on_the_results": {"notes": ["By Löwdin's projections, Al1's p orbital along the axis of Vzz holds 0.99 electrons, and the two across it 0.76 each on average; Al2's p orbital along the axis of Vzz holds 0.96 electrons, and the two across it 0.81 each on average. These counts move charge from anions to cations, so they compare only between sites with like neighbours, and to about 0.03 electron. In our tests such counts followed large changes of a gradient, but not always those of about 10%.", "At Ti1, Ti2 and Pd, a coarser mesh of k-points may change the gradient by up to a quarter, or by 0.04 × 10²¹ V/m² where it is small.", "The remaining notes are on the crystal's structure and ground state.", "The magnetic order is undecided, since the lowest states are too close to rank with confidence."]}, "run_times": {"this_property": ["Our DFT code, r²SCAN single point with electric field gradients, 2 runs (8 atoms, spin-polarised): 78 s (1,728 k-points) and 1.9 min (3,087 k-points) on 16 vCPUs (AMD EPYC).", "Our DFT code, r²SCAN single point (8 atoms, 768 k-points, spin-polarised): 51 s on 16 vCPUs (AMD EPYC).", "Together these used 65 vCPU-minutes."]}}